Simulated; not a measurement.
{"formula": "NiBi2", "space_group": "C2/m", "property": "relaxed structure and formation energy", "method": {"name": "r²SCAN+rVV10", "program": "dft", "known_error": "On compounds with a large volume per atom in our tests, it missed measured formation enthalpies by 0.06 eV per atom and volumes by 1.7% on average. Its competing phases and elements may have used any of our builds. Put on one zero, their energies agreed within 0.13 meV per atom in nine of ten, but about one magnetic run in fifty ended in another state."}, "notes": ["A learned potential took the relaxation's first steps, and DFT finished it. No distortion of lower symmetry was looked for, except any that an order of spins or orbitals brings, so the crystal may be unstable against one.", "The values with spin–orbit coupling rest on a further run, with no atom moved. All the others leave it out. In our tests on four compounds of Pb, formation energies lay 0.12 eV per atom below measured enthalpies on average without the coupling, and 0.03 below with it.", "The hull is built from a list of measured and predicted phases of these elements, in the same method. Most of those were relaxed by a learned potential and then loosely by DFT, which in a few left the potential's cell as it was.", "In our tests the cohesive energies of 22 transition metals missed by 0.4 eV per atom on average, and a compound carries its elements' errors in proportion.", "Without spin–orbit coupling, which lowers free atoms of Tl, Pb, Bi and Po, the cohesive energy is too high.", "The states at the Fermi level are averaged over about 0.1 eV.", "A label such as Bi1 counts that element's sites, in the structure's order.", "The measured crystal that matches it was made under high pressure, and may be only metastable at normal pressure.", "The formation energy is relative to ferromagnetic fcc Ni and rhombohedral Bi."], "structure": {"cell": {"a": 12.879, "b": 4.037, "c": 5.511, "beta": 100.43}, "sites": [["Ni", "4i", 0.2306, 0, 0.3489], ["Bi", "4i", 0.1613, 0, 0.82], ["Bi", "4i", 0.412, 0, 0.6926]], "relaxed_in": "r²SCAN+rVV10", "before_relaxation": {"source": "a measured one from the Crystallography Open Database", "space_group": "C2/m", "cell": {"a": 12.805, "b": 4.041, "c": 5.512, "beta": 100.99}, "sites": [["Ni", "4i", 0.2312, 0, 0.3483], ["Bi", "4i", 0.1593, 0, 0.82], ["Bi", "4i", 0.4172, 0, 0.6981]]}}, "values": {"formation_energy_eV_per_atom": 0.0, "energy_above_hull_meV_per_atom": 1, "cohesive_energy_eV_per_atom": 3.33, "band_gap_eV": 0.0, "states_at_fermi_level_per_eV_per_atom": 0.45, "unenhanced_sommerfeld_coefficient_mJ_per_K2_per_mol_of_atoms": 1.07, "density_g_per_cm3": 11.24, "volume_Å3_per_atom": 23.48, "magnetic_order": "none", "formation_energy_with_spin_orbit_eV_per_atom": 0.049, "band_gap_with_spin_orbit_eV": 0.0, "states_at_fermi_level_with_spin_orbit_per_eV_per_atom": 0.46, "dimensions_of_bonding": 3, "is_polar": false, "nearest_neighbours_Å": {"Ni–Ni": 2.61, "Ni–Bi": 2.71}, "neighbours": {"Ni": "2 Ni at 2.61 Å and 7 Bi (4 at 2.71, 1 at 2.73 and 2 at 2.89 Å)", "Bi1": "4 Ni (2 at 2.71 and 2 at 2.89 Å) and 5 Bi (2 at 3.40, 1 at 3.43 and 2 at 3.46 Å)", "Bi2": "3 Ni (2 at 2.71 and 1 at 2.73 Å) and 4 Bi (1 at 3.37, 1 at 3.43 and 2 at 3.46 Å)"}, "lowest_mixture_of_other_formulas": [{"formula": "Ni3Bi4", "space_group": "C2/m", "share_of_atoms": 0.778, "formation_energy_eV_per_atom": -0.001, "structure_is_from": "OQMD"}, {"formula": "Bi", "share_of_atoms": 0.222}], "energy_above_that_mixture_meV_per_atom": 1}, "measured": ["Measured at 100 K: a = 12.805 Å, b = 4.041 Å, c = 5.512 Å and β = 100.99° (Clarke et al., Chemistry of Materials, 2019; COD 4003075). That crystal was made under high pressure. The relaxed volume is 0.7% larger. In the measured cell, the relaxed fractional coordinates put every atom within 0.07 Å of its measured place."], "notes_on_the_results": {"notes": ["Another structure of this formula, one built by analogy with a form of NiSb₂, in space group Pnnm, lies 3 meV per atom below the crystal, which counts as a tie, and has nearly the same volume.", "The relaxed crystal is itself among the listed phases, one built by analogy.", "No lower state came from starting with parallel or opposed spins."]}, "run_times": {"relaxation_and_ground_state": ["The learned potential PET-OMat, first guess at the structure, which DFT may not use (6 atoms): 7 s on 4 vCPUs (Intel Xeon).", "r²SCAN+rVV10 single point, 9 runs: from 6 s (6 atoms, 240 k-points, light settings) to 37 s (6 atoms, 672 k-points) on 4 vCPUs, summing to 2.0 min.", "r²SCAN+rVV10 single point, 3 runs (spin-polarised, light settings): from 8 s to 9 s (both of those: 6 atoms, 240 k-points) on 16 vCPUs (AMD EPYC), summing to 25 s.", "r²SCAN+rVV10 relaxation (6 atoms, 288 k-points, 6 steps): 17 s on 4 vCPUs (Intel Xeon 6975P-C).", "r²SCAN+rVV10 relaxation (6 atoms, 672 k-points, 5 steps): 13 s on 16 vCPUs (AMD EPYC).", "r²SCAN+rVV10 single point with band energies (6 atoms, 360 k-points, bands at 431 k-points): 25 s on 4 vCPUs (Intel Xeon Platinum 8488C).", "r²SCAN+rVV10 single point with density of states (6 atoms, 144 k-points, 1,152-point k-mesh for the density of states): 15 s on 4 vCPUs (Intel Xeon 6975P-C).", "r²SCAN+rVV10+SOC single point with density of states (6 atoms, 144 k-points, 1,152-point k-mesh for the density of states): 22 s on 16 vCPUs (AMD EPYC).", "Together these used 28 vCPU-minutes."]}}